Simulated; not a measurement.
{"material": "amorphous Sn₃₈Zn₃₆Ga₂₆ oxide", "nominal_atomic_percent": {"Ga": 10.36, "O": 60.16, "Sn": 15.14, "Zn": 14.34}, "how_its_cells_were_made": "The learned potential PET-MAD-S 1.6 cooled 6 melts of about 98 atoms (starting temperature 3200 to 3600 K) at 71 to 79 K/ps, with its pressure corrected to DFT's, to 45% of their starting temperature, and then to 300 K in a few ps. VASP, in r²SCAN+rVV10 without spin, then relaxed each glass's atoms and volume at 0 K. Springs kept the hot anions from pairing. So fast a quench leaves more disorder than a real glass has, and the composition may really crystallise or unmix.", "cell": "Number 5 of 6. One cell's values scatter about the glass's.", "atoms_in_the_cell": {"Ga": 10, "O": 59, "Sn": 15, "Zn": 14}, "structure": {"method": "A learned potential's quench, last relaxed in r²SCAN+rVV10 by our DFT code.", "cubic_cell_side_angstrom": 10.61, "positions_angstrom": {"Ga": [[2.07, 2.22, 2.1], [6.44, 9.45, 10.25], [0.87, 1.87, 5.29], [6.35, 0.95, 2.7], [0.76, 6.41, 1.61], [9.98, 5.5, 7.49], [3.92, 9.85, 1.48], [0.62, 10.53, 7.88], [3.62, 0.27, 9.28], [1.08, 9.45, 0.45]], "O": [[3.99, 4.5, 8.19], [1.82, 3.52, 9.48], [3.19, 5.91, 5.39], [1.03, 7.56, 0.14], [7.38, 8.09, 3.13], [10.31, 0.78, 6.56], [10.38, 5.02, 4.29], [8.22, 3.88, 3.2], [3.51, 5.88, 0.48], [2.6, 8.67, 2.31], [7.92, 9.44, 6.39], [0.3, 2.27, 1.35], [7.44, 5.99, 1.04], [5.75, 2.43, 3.58], [7.29, 5.88, 8.5], [7.68, 1.65, 6.13], [8.09, 9.6, 0.58], [6.14, 4.28, 5.7], [4.94, 7.42, 3.68], [3.29, 7.26, 8.29], [9.8, 1.95, 9.11], [9.96, 1.83, 4.23], [1.41, 8.03, 4.65], [2.17, 0.89, 8.14], [5.66, 3.94, 10.55], [1.96, 0.39, 4.98], [5.08, 0.17, 0.03], [2.5, 0.48, 2.14], [0.67, 6.24, 6.38], [10.21, 5.16, 9.28], [3.99, 2.17, 6.3], [5.2, 8.26, 0.65], [0.02, 4.77, 1.32], [1.13, 8.81, 7.49], [3.77, 8.73, 5.82], [6.57, 2.94, 8.13], [1.37, 3.27, 6.4], [0.06, 9.98, 1.87], [5.55, 5.14, 2.67], [4.59, 10.26, 7.9], [2.81, 9.61, 10.42], [2.03, 5.84, 2.85], [6.54, 8.56, 8.61], [8.42, 3.67, 0.15], [3.37, 3.26, 1.43], [7.93, 0.2, 3.34], [4.07, 2.13, 9.37], [5.81, 6.76, 6.62], [6.82, 1.94, 1.21], [8.46, 6.64, 5.48], [7.21, 0.51, 9.16], [10.61, 9.94, 9.58], [9.38, 7.24, 8.03], [1.54, 3.05, 3.69], [9.0, 4.17, 6.76], [9.92, 9.37, 4.3], [10.09, 7.39, 2.6], [5.19, 10.17, 2.75], [5.6, 0.17, 5.49]], "Sn": [[8.83, 0.28, 5.2], [2.76, 2.83, 7.74], [5.82, 2.22, 5.51], [8.84, 9.17, 2.42], [10.21, 7.05, 4.61], [6.09, 7.07, 2.03], [5.91, 4.81, 7.66], [3.64, 4.11, 10.23], [7.64, 7.56, 7.18], [6.1, 2.02, 9.91], [10.19, 3.5, 2.94], [2.32, 7.48, 6.53], [10.45, 3.44, 10.31], [6.98, 4.01, 1.61], [1.37, 9.81, 3.49]], "Zn": [[3.22, 7.5, 10.17], [8.6, 2.54, 7.69], [1.69, 4.72, 4.96], [3.64, 4.97, 2.32], [0.2, 7.91, 8.99], [5.37, 9.17, 4.43], [3.63, 0.09, 6.14], [6.54, 10.49, 7.35], [9.0, 0.4, 10.04], [4.79, 8.28, 7.64], [3.02, 7.28, 3.66], [8.24, 4.62, 5.04], [5.13, 5.89, 4.94], [8.36, 5.53, 10.02]]}}, "density": {"method": "The volume that VASP's r²SCAN+rVV10 gave after the learned potential's quench.", "known_error": "It was 4% from the measured density (root mean square) in 45 oxide glasses and dense films.", "g_per_cm3": 6.03}, "thermal_conductivity": {"method": "Calculated by the harmonic theory of Allen and Feldman, in r²SCAN+rVV10 without spin, by our plane-wave PAW DFT code. That relaxed the cell's atoms again at its volume, to 0.003 eV/Å, and found its force constants by perturbation theory, at 500 eV and Γ. They were interpolated to 4×4×4 wavevectors, with the long-ranged forces of the Born charges. A mode's diffusivity sums its couplings to the others by the heat flux, and we gave that sum's delta function a Gaussian's standard deviation of 1.1 meV, which is four spacings of the lower half of the modes. The modes have Bose–Einstein statistics, and the structure is frozen at every temperature. Anharmonicity, the long free paths of sound waves, any electrons' heat and a film's interfaces are left out.", "known_error": "It usually reads low, and it failed its check on films. For about 55 bulk oxide glasses at room temperature, it gave a median 0.8 of the measured value, and 0.65 to 1.1 for eight in ten. About a quarter of those were measured as diffusivities, which we multiplied by our own heat capacities. For 19 oxide and nitride films the median was 0.8 too, but that range was 0.5 to 1.6, and it predicted the changes between one laboratory's films no better than assuming none. In–Zn and In–Ga–Zn oxides read 0.45 to 0.75, and no oxide of Hf or Zr could be checked. Other temperatures are nearly unchecked, and the cold values can be much lower still, as Si₃N₄'s was at 100 K.", "at_300_k_w_per_m_k": 0.83, "along_x_y_and_z_at_300_k_w_per_m_k": [0.849, 0.799, 0.842], "by_temperature_w_per_m_k": {"100 K": 0.452, "150 K": 0.605, "200 K": 0.709, "250 K": 0.78, "300 K": 0.83, "400 K": 0.89, "500 K": 0.923, "600 K": 0.942}}, "dielectric_response": {"method": "Perturbation theory in r²SCAN+rVV10 by our DFT code, on a shifted 2×2×2 mesh, with the ions' part from the harmonic modes at Γ. One soft mode can dominate that part in a cell.", "known_error": "These weren't themselves checked against measurements. In 356 oxide cells both constants were a median 2% above those of a method in VASP, whose static constant erred by about 25% against measured oxides. That one was 1.6 to 1.8 times too high for five of nine films with much La or Zr, and only 0.4 to 0.6 of the four highest measured constants, those of Nb₂O₅, SrTa₂O₆, LaLuO₃ and a bismuth borate.", "electronic_dielectric_constant": 4.09, "static_dielectric_constant": 13.6, "mean_born_charges_e": {"Ga": 3.0, "O": -2.05, "Sn": 4.04, "Zn": 2.19}}, "run_times": ["r²SCAN+rVV10 relaxation, perturbation theory with a field and Allen–Feldman sums in our DFT code (98 atoms): 534 s on 16 vCPUs (AMD EPYC)."]}